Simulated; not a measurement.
{"formula": "V2Fe3", "space_group": "I4/mmm", "property": "optical response and colour of a metal", "method": {"name": "r²SCAN", "program": "dft", "known_error": "In our tests on 21 metals, its reflectance near 633 nm missed the measured one by 4 percentage points in the median, but by 19 to 28 in copper, TiN and AuAl₂, and in an earlier test by 38 in VN."}, "notes": ["The spectrum is that of independent particles, without local fields or spin–orbit coupling. The free electrons' damping isn't calculated, but taken as 0.1 eV. The transitions between bands are smeared by 0.1 eV, and their lifetimes, which would smooth peaks and dips, are left out.", "A reflectance is a flat surface's at normal incidence, and the colour is that of its mirror reflection in daylight. They and ε are means over polarisations. The film is free-standing and has that mean ε, and the sunlight is AM1.5G. The sphere is far smaller than the wavelength, and a value for a range is a mean over photon energy. The dip is the lowest clear local minimum from 390 to 750 nm, and its place is only rough.", "These are the figures of the magnetic order that is given, and can change much with that order. The plasma energy and colour can be far off if the moments are false.", "The lowest plasmon is taken as the first energy at which ε₁ rises through zero with an ε₂ under 2, or under 5 if that zero is sharp. The strongest peak of energy loss can lie far higher. Over 8 eV ε₁ often grazes zero, so the plasmon can be many eV wide, and another zero could have counted. Its energy hasn't been tested against measurement.", "The remaining notes are on the crystal's structure and ground state.", "r²SCAN puts the magnetic metals Cr, Fe and Co too low in energy beside many of their compounds, so one that has been made can seem unstable, most of all where that element is among its competing phases.", "r²SCAN can give a metal moments that are too large, or that the real one lacks, and can choose the wrong order."], "structure": {"cell": {"a": 2.941, "c": 14.378}, "sites": [["V", "4e", 0, 0, 0.3977], ["Fe", "2a", 0, 0, 0], ["Fe", "4e", 0, 0, 0.2009]], "relaxed_in": "r²SCAN", "starting_structure": "a calculated one from the Alexandria database"}, "values": {"unscreened_plasma_energy_of_free_electrons_eV": 4.64, "least_unscreened_plasma_energy_over_polarisations_eV": 4.48, "polarisation_of_plasmon_and_onset": "none, as they are those of the mean ε", "lowest_plasmon_eV": 16.01, "interband_onset_eV": null, "reflectance_percent": {"450 nm": 52, "550 nm": 49, "633 nm": 50, "650 nm": 51}, "permittivity_at_633_nm": {"ε1": 5.0, "ε2": 20}, "dip_in_reflectance": {"wavelength_nm": 540, "reflectance_percent": 49}, "interband_ε2": {"0.5 eV": 42, "0.75 eV": 39, "1 eV": 38, "1.25 eV": 31, "1.5 eV": 24, "2 eV": 19, "3 eV": 26, "5 eV": 8.5}, "colour_CIELAB": {"L*": 76, "a*": 2, "b*": -3, "C*": 3}, "sunlight_absorbed_by_an_opaque_piece_percent": 43, "daylight_through_a_10_nm_film_percent": 22, "width_of_hyperbolic_range_eV": 0.0, "absorption_of_a_small_sphere_in_water_um2_per_um3": {"400 to 700 nm": 9.6, "700 to 1350 nm": 5.1}, "mean_interband_ε2_from_800_to_2500_nm": 35}, "ground_state": {"method": "r²SCAN", "program": "dft", "energy_above_hull_meV_per_atom": 25, "magnetic_order": "ferrimagnetic"}, "notes_on_the_results": {"notes": ["The free electrons' plasma energy is 4.64 eV (4.7 across c and 4.5 along c). The mean ε₁ first rises through zero at 1.48 eV, but with an ε₂ of 25 that is too damped to count as a plasmon. The lowest zero that is sharp, or has little loss, is the plasmon at 16.01 eV.", "Up to 8 eV, the mean ε₂ of the transitions between bands has local peaks of 28 at 3.2 eV and 6.2 at 7.3 eV. It is already over 1 at 0.3 eV, the lowest energy that is looked at, so no onset is given. A clear window, in which it stays under 1 just above the plasmon, is looked for only where the plasmon lies under 5 eV.", "The absorption of a small sphere of it in water has no strong, clear peak between 0.5 and 5 eV, but rises to 49 μm² per μm³ by 5 eV. The sphere's plasmon needs ε₁ near −3.5 and a small ε₂.", "From 0.80 eV to 1.00 eV, ε₁ is negative for one polarisation and positive for another, and that is the widest of several such stretches. But to count as hyperbolic it has to be larger in size than ε₂ in both, and no such range is 0.05 eV wide. Within that stretch it comes nearest at 0.88 eV, where ε is 1.6 + 45i across c and −11 + 35i along c."]}, "run_times": {"this_property": ["r²SCAN single point with independent-particle optics (5 atoms, 1,600 k-points, 87 bands, k·p interpolation between the k-points, spin-polarised): 2.2 min on 4 vCPUs (AMD EPYC)."]}}